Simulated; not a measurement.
{"formula": "CaZnSn", "space_group": "P6_3mc", "property": "phonon spectrum", "method": {"name": "harmonic phonons by finite displacements in r²SCAN", "program": "The DFT code for the forces and phonopy 4.13 for the interpolation, with our own scripts for the force constants and sums", "known_error": "In our tests on crystals that r²SCAN makes metals without moments, the entropy at 298 K was typically 2% from the measured one and at worst 13% too low (13 crystals), the highest optical frequency at Γ, without any longitudinal shift, typically 4% and at worst 14% (14), and the zone's boundary wasn't tested."}, "notes": ["The force constants are from frozen waves at 4 distinct wavevectors, on a superlattice that is at least 9 Å across.", "The electrons are smeared by 0.15 eV, which weakens any anomaly that comes from the Fermi surface.", "On a superlattice under 10 Å across the displacements may be off by 5% or more, since it has few of the long waves on which they rest.", "The sums over the modes are given whether or not the crystal survives to each temperature, and leave out anharmonicity, thermal expansion and the electrons' part.", "The k-points can move a metal's low modes far: in our tests a denser mesh raised one by half in one metal, and made a large imaginary one real in another.", "An instability that the Fermi surface causes between the calculated wavevectors could be missed, as could a weak one to a uniform strain.", "The Debye temperature is that of a Debye spectrum with the same mean frequency, and can lie far from the usual one, which rests on the sound waves.", "The dispersion's lines are in the reciprocal axes of the conventional cell, and run from Γ up to the wave that doubles the primitive cell. A point with * is interpolated, which is least sure for the lowest branches, and can make a real mode imaginary. On a superlattice under 10 Å across, a low mode with * can be off by half or more, as one was in our test of HfVGe.", "The values leave out spin–orbit coupling."], "values": {"has_imaginary_modes": false, "highest_frequency_cm-1": 224, "optical_frequencies_at_gamma_cm-1": [90, 90, 96, 113, 121, 140, 140, 159, 174, 174, 187, 187, 198, 198, 224], "frequencies_at_zone_boundary_cm-1": {"A": [61, 61, 61, 61, 70, 70, 119, 119, 157, 157, 157, 157, 194, 194, 194, 194, 194, 194], "M": [64, 67, 71, 90, 92, 95, 117, 119, 129, 141, 143, 166, 173, 183, 190, 204, 209, 212], "L": [71, 71, 78, 78, 89, 89, 124, 124, 139, 139, 144, 144, 190, 190, 201, 201, 202, 202]}, "dispersion_cm-1": {"(ζ, 0, 0)": {"ζ = 0": [0, 0, 0, 90, 90, 96, 113, 121, 140, 140, 159, 174, 174, 187, 187, 198, 198, 224], "ζ = 1/8*": [24, 30, 49, 88, 91, 94, 109, 119, 136, 143, 154, 173, 177, 186, 188, 200, 200, 221], "ζ = 1/4*": [45, 56, 72, 90, 92, 98, 102, 117, 128, 145, 148, 170, 178, 185, 187, 204, 204, 215], "ζ = 3/8*": [60, 62, 75, 88, 92, 97, 118, 120, 122, 137, 148, 167, 175, 183, 188, 205, 207, 212], "ζ = 1/2": [64, 67, 71, 90, 92, 95, 117, 119, 129, 141, 143, 166, 173, 183, 190, 204, 209, 212]}, "(ζ, ζ, 0)": {"ζ = 0": [0, 0, 0, 90, 90, 96, 113, 121, 140, 140, 159, 174, 174, 187, 187, 198, 198, 224], "ζ = 1/6*": [54, 63, 69, 90, 92, 99, 102, 117, 135, 142, 144, 166, 178, 186, 187, 202, 207, 213], "ζ = 1/4*": [61, 74, 79, 84, 91, 96, 107, 121, 132, 143, 152, 155, 173, 185, 186, 206, 209, 212], "ζ = 1/3*": [66, 66, 87, 92, 92, 102, 104, 104, 142, 145, 145, 159, 170, 186, 186, 207, 207, 212], "ζ = 1/2": [64, 67, 71, 90, 92, 95, 117, 119, 129, 141, 143, 166, 173, 183, 190, 204, 209, 212]}, "(0, 0, ζ)": {"ζ = 0": [0, 0, 0, 90, 90, 96, 113, 121, 140, 140, 159, 174, 174, 187, 187, 198, 198, 224], "ζ = 1/8*": [17, 17, 20, 88, 88, 94, 113, 121, 142, 142, 162, 173, 173, 188, 188, 198, 198, 222], "ζ = 1/4*": [33, 33, 39, 82, 82, 89, 115, 121, 146, 146, 169, 169, 170, 190, 190, 197, 197, 215], "ζ = 3/8*": [47, 47, 56, 72, 72, 81, 117, 120, 151, 151, 163, 163, 181, 192, 192, 196, 196, 206], "ζ = 1/2": [61, 61, 61, 61, 70, 70, 119, 119, 157, 157, 157, 157, 194, 194, 194, 194, 194, 194]}}, "density_of_states": {"bin_width_cm-1": 20, "percent_of_modes": [0, 1, 3, 13, 15, 10, 9, 13, 6, 16, 14, 0]}, "mean_frequency_cm-1": 136, "mean_frequency_by_element_cm-1": {"Ca": 171, "Zn": 125, "Sn": 113}, "debye_temperature_of_the_mean_frequency_K": 262, "widest_gap_cm-1": 0, "zero_point_energy_meV_per_atom": 25.4, "vibrational_free_energy_meV_per_atom": {"50 K": 25, "100 K": 20, "200 K": -3, "298 K": -37, "600 K": -185, "1000 K": -442}, "vibrational_entropy_J_per_K_mol_atoms": {"50 K": 4.5, "100 K": 14.1, "200 K": 28.5, "298 K": 37.9, "600 K": 55.0, "1000 K": 67.6}, "isochoric_heat_capacity_J_per_K_mol_atoms": {"50 K": 9.2, "100 K": 18.0, "200 K": 22.8, "298 K": 24.0, "600 K": 24.7, "1000 K": 24.9}, "isochoric_specific_heat_at_298_K_J_per_g_K": 0.321, "mean_on_site_force_constant_N_per_m": {"Ca": 73, "Zn": 69, "Sn": 103}, "rms_displacement_along_one_axis_at_298_K_Å": {"Ca": 0.101, "Zn": 0.111, "Sn": 0.089}, "rms_displacement_along_one_axis_at_0_K_Å": {"Ca": 0.053, "Zn": 0.049, "Sn": 0.038}, "rms_displacement_by_axis_at_298_K_Å": {"Ca": {"c": 0.096, "perpendicular to c": 0.103}, "Zn": {"c": 0.135, "perpendicular to c": 0.096}, "Sn": {"c": 0.096, "perpendicular to c": 0.085}}}, "structure": {"cell": {"a": 4.644, "c": 7.579}, "sites": [["Ca", "2a", 0, 0, 0], ["Zn", "2b", "1/3", "2/3", 0.1882], ["Sn", "2b", "1/3", "2/3", 0.7802]], "relaxed_in": "r²SCAN", "starting_structure": "a measured one from the Crystallography Open Database"}, "ground_state": {"method": "r²SCAN", "program": "dft", "energy_above_hull_meV_per_atom": 0, "magnetic_order": "none"}, "notes_on_the_results": {"notes": ["The zone's boundary is listed only where a wave doubles the cell. The softest mode there has 55% of its kinetic energy on Sn, 32% on Zn and 13% on Ca, and moves the atoms mostly perpendicular to c.", "The spectrum has no gap wider than 6 cm⁻¹."]}, "run_times": {"this_property": ["r²SCAN single point (6 atoms, 864 k-points): 25 s on 4 vCPUs (AMD EPYC).", "r²SCAN single point, 22 runs: from 21 s (6 atoms, 864 k-points) to 50 s (12 atoms, 432 k-points) on 16 vCPUs, summing to 13 min.", "phonopy, phonon spectrum and thermal properties from given force constants (6 atoms): 2 s on 4 vCPUs (AMD EPYC).", "phonopy, phonon density of states from given force constants (6 atoms): 1 s on 4 vCPUs (AMD EPYC).", "phonopy, phonon dispersion from given force constants (6 atoms): 2 s on 4 vCPUs (AMD EPYC).", "Together these used 3.5 vCPU-hours."]}}